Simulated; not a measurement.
{"formula": "CdSO4", "space_group": "Pmn2_1", "property": "relaxed structure and ground state", "method": {"name": "r²SCAN", "program": "dft", "in_general": "The crystal is relaxed with density functional theory in a plane-wave PAW code, using r²SCAN, a meta-GGA functional, with spin. DFT starts from a learned potential's guess (PET-MAD or PET-OMat) where that lies near the starting structure, and from the starting structure too where the guess goes far. A few collinear magnetic orders are tried wherever a moment survives, and the relaxation keeps the starting symmetry unless such an order lowers it. All this is at 0 K, for perfectly ordered crystals, without zero-point energy, spin–orbit coupling, a Hubbard U or long-range dispersion forces.", "caveats": ["This is the usual orthorhombic CdSO₄. We have no sound structure of the trigonal form that has also been reported."]}, "structure": {"cell": {"a": 6.578, "b": 4.712, "c": 4.741}, "sites": [["Cd", "2a", 0, 0.1389, 0], ["S", "2a", 0, 0.666, 0.478], ["O", "2a", 0, 0.3593, 0.4181], ["O", "2a", 0, 0.7005, 0.7879], ["O", "4b", 0.1796, 0.8066, 0.3478]], "relaxed_in": "r²SCAN", "starting_structure": "a measured one from the Crystallography Open Database", "before_relaxation": {"space_group": "Pmn2_1", "cell": {"a": 6.558, "b": 4.698, "c": 4.719}, "sites": [["Cd", "2a", 0, 0.1416, 0], ["S", "2a", 0, 0.6657, 0.4806], ["O", "2a", 0, 0.36, 0.4203], ["O", "2a", 0, 0.7009, 0.7921], ["O", "4b", 0.1798, 0.8052, 0.3513]]}}, "values": {"volume_Å3_per_atom": 12.24, "density_g_per_cm3": 4.71, "formation_energy_eV_per_atom": -1.533, "cohesive_energy_eV_per_atom": 4.1, "band_gap_eV": 4.0, "least_direct_gap_eV": 4.31, "magnetic_order": "none"}, "measured": ["Measured at an unlisted temperature: a = 6.558 Å, b = 4.698 Å and c = 4.719 Å (Zeitschrift für Kristallographie 153, 121, 1980; COD 8103529). The relaxed volume is 1.1% larger. In the measured cell, the relaxed fractional coordinates put every atom within 0.02 Å of its measured place."], "notes_on_the_results": {"notes": ["Relaxed CdSO₄: space group Pmn2_1, 12 atoms in the primitive cell, 12.24 Å³ per atom, 4.71 g/cm³", "Neighbours: Cd has 8 O at 2.24 to 2.95 Å. S has 4 O (1 at 1.47, 1 at 1.48 and 2 at 1.49 Å). O1 has 1 S at 1.47 Å and 2 Cd at 2.24 and 2.95 Å. O2 has 1 S at 1.48 Å and 2 Cd at 2.30 and 2.83 Å. O3 has 1 S at 1.49 Å and 2 Cd at 2.24 and 2.56 Å. The shortest Cd–S distance is 3.18 Å.", "Formation energy: −1.533 eV per atom, from hcp Cd (space group P6_3/mmc), orthorhombic S₈ (space group Fddd) and O₂ molecules.", "Magnetism: no moments survive from a start with parallel spins.", "Band gap (r²SCAN): 4.00 eV, indirect, from the zone-boundary point k = (0, 0.5, 0) to Γ. The least direct gap is 4.31 eV, at Γ. Here k is in the reciprocal axes of the conventional cell."]}, "run_times": {"this_calculation": ["r²SCAN single point, 2 runs (12 atoms): 13 s (72 k-points, spin-polarised) and 13 s (240 k-points) on 4 vCPUs (AMD EPYC).", "r²SCAN relaxation (12 atoms, 72 k-points, 6 steps): 14 s on 4 vCPUs (AMD EPYC).", "r²SCAN single point with band energies, 2 runs (12 atoms, 72 k-points): 7 s (bands at 22 k-points) and 14 s (bands at 103 k-points) on 4 vCPUs (AMD EPYC).", "Together these used 4.1 vCPU-minutes."]}}